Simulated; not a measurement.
{"formula": "V5Sn", "space_group": "Cmmm", "property": "vacancy", "of": {"defect": "Sn vacancy", "charge": 0}, "method": {"name": "r²SCAN supercell, relaxed in a fixed cell", "program": "dft", "known_error": "In 25 pure metals the vacancy's energy was 0.3 eV from the measured one on average and up to 1.1 eV off; no alloy or metallic compound was checked, and of magnetic compounds only two oxides, whose O vacancies were 0.3 and 0.9 eV too high."}, "notes": ["The values leave out spin–orbit coupling."], "caution": "The crystal's structure or ground state is in some doubt; see the notes after the results.", "structure": {"cell": {"a": 4.355, "b": 12.629, "c": 3.191}, "sites": [["V", "2a", 0, 0, 0], ["V", "4i", 0, 0.319, 0], ["V", "4j", 0, 0.163, 0.5], ["Sn", "2c", 0.5, 0, 0.5]], "relaxed_in": "r²SCAN", "starting_structure": "a calculated one from the Alexandria database"}, "values": {"formation_energy_with_its_atom_put_in_its_element_eV": null, "element_as": null, "change_of_net_moment_muB": null}, "ground_state": {"method": "r²SCAN", "program": "dft", "energy_above_hull_meV_per_atom": 37, "magnetic_order": "antiferromagnetic"}, "notes_on_the_results": {"notes": ["Its energy isn't settled. It changes the moments of atoms over 5.2 Å away by up to 0.5 μB, so the supercell has left the crystal's magnetic state. In a supercell of 60 atoms that repeats every 9.6 Å, the calculation gave 1.83 eV for the vacancy, against grey Sn (space group Fd-3m). The cell's net moment changed by 0.71 μB. A lone vacancy's energy in this crystal may be very different, so nothing here counts as a value. A learned potential (PET-OMat) gave DFT its first guess.", "The remaining notes are on the crystal's structure and ground state.", "DFT often gives a metal weak moments that the real one lacks, so this one's may not be real."]}, "run_times": {"this_property": ["The learned potential PET-OMat, relaxations of a supercell with a vacancy (59 atoms, 1 defect position): 39 s on 16 vCPUs (AMD EPYC).", "r²SCAN relaxation in a fixed cell, 3 runs (18 k-points, spin-polarised): from 1.8 min (60 atoms, 4 steps) to 7.6 min (59 atoms, 11 steps) on 16 vCPUs (AMD EPYC), summing to 13 min.", "r²SCAN single point, 3 runs (spin-polarised): from 97 s (59 atoms, 18 k-points) to 11 min (59 atoms, 175 k-points) on 16 vCPUs (AMD EPYC), summing to 14 min.", "r²SCAN single point (12 atoms, 90 k-points, spin-polarised): 35 s on 4 vCPUs (Intel Xeon).", "Together these used 7.4 vCPU-hours.", "Its runs, timed or not, include those on the perfect crystal, but not any shared ones behind its element's energy."]}}